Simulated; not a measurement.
{"material": "amorphous Si₇₅Zr₂₅ oxynitride with 70% N", "family": "silicate glasses and oxynitrides", "design": {"base": "Si", "second": "Zr", "second_percent": 25, "third": null, "third_percent": 0, "fourth": null, "fourth_percent": 0, "nitrogen": 70}, "nominal_atomic_percent": {"N": 41.79, "O": 17.91, "Si": 30.22, "Zr": 10.07}, "method": "The learned potential PET-MAD-S 1.6 cooled 6 melts of about 99 atoms (starting temperature 3900 to 4300 K) at 86 to 94 K/ps, with its pressure corrected to DFT's, to 45% of their starting temperature, and then to 300 K in a few ps. r²SCAN+rVV10 then relaxed each glass's atoms and volume at 0 K. Springs kept the hot anions from pairing. So fast a quench leaves more disorder than a real glass has, and the composition may really crystallise or unmix. VASP then calculated the cells in r²SCAN+rVV10 at one k-point, without spin. A cell counts as relaxed if no force is over 0.15 eV/Å. A learned potential proposes how the ions follow a strain or a field, and directions in which it slides are pinned. That can leave one cell's modulus a fifth too high. The moduli are Voigt's averages, an upper bound. Neighbours are counted within 1.32 times the cation's usual distance to its three nearest anions, and their means are over the cations. The mean bond length averages each kind of bond's median. The formation energy is from the elements' crystals and molecules, whose runs had their own cutoff and k-meshes, with no correction. The electrons' responses are plain r²SCAN's. The spectrum is of independent electrons on a finer mesh, with the empty bands raised by HSE06's shift. Tauc's line is fitted where α is 30,000 to 200,000 per cm, and no gap is given where it ends well below the cells' lowest transitions. The index is at 633 nm, from ε∞ in a finite field, with that spectrum's dispersion.", "check_against_measurements": {"summary": "Against measurements on dense films and bulk glasses of oxides and oxynitrides, this method's mean error, and its root-mean-square error in a change, were: density 1% low and 5% (45 cases); Young's modulus 18% low and 21% (29 cases); index 1% high and 3% (34 cases); dielectric constant κ 3% low and 37% (76 cases); Tauc gap 13% low and 23% (31 cases, and 1 with no value). Over amorphous materials of all sorts, they were 1% high and 2% for 50 bond lengths, and 1% high and 13% for 53 coordination numbers. No formation energy or thermal conductivity was compared.", "properties": {"density": {"bar": "met", "least_change_taken_as_resolved": "12%"}, "Young's modulus": {"bar": "missed, with an error in a change of 21% (23% among films), against a bar of 11% and 64% for predicting no change", "least_change_taken_as_resolved": "26%"}, "refractive index": {"bar": "missed, with an error in a change of 4.1% among films, against a bar of 3.5% and 19% for predicting no change", "least_change_taken_as_resolved": "7%"}, "dielectric constant κ": {"bar": "missed, with an error in a change of 37% (45% among films), against a bar of 15% and 90% for predicting no change", "least_change_taken_as_resolved": "57%"}, "Tauc gap": {"bar": "missed, with an error in a change of 23%, against a bar of 9% and 39% for predicting no change", "least_change_taken_as_resolved": "26%"}, "mean bond length": {"bar": "missed, with an error in a change of 2.7% among films, against a bar of 2% and 22% for predicting no change", "least_change_taken_as_resolved": "4%"}, "mean coordination number": {"bar": "missed, with an error in a change of 13% (15% among films), against a bar of 10% and 69% for predicting no change", "least_change_taken_as_resolved": "17%"}}}, "density_g_per_cm3": {"mean": 3.673, "standard_error": 0.042, "cells": 6}, "youngs_modulus_gpa": {"mean": 173.458, "standard_error": 8.389, "cells": 6}, "refractive_index": {"mean": 2.118, "standard_error": 0.016, "cells": 4}, "static_dielectric_constant": {"mean": 11.867, "standard_error": 0.375, "cells": 4}, "tauc_gap_ev": {"mean": 3.61, "standard_error": 0.023, "cells": 4}, "mean_coordination": {"mean": 4.444, "standard_error": 0.017, "cells": 6}, "mean_bond_length_angstrom": {"mean": 1.866, "standard_error": 0.004, "cells": 6}, "formation_energy_ev_per_atom": {"mean": -1.739, "standard_error": 0.007, "cells": 6}, "reuss_lower_bound_on_youngs_modulus_gpa": 161.98, "neighbours": {"N": {"Si": {"number": 2.246, "median_distance_angstrom": 1.732}, "Zr": {"number": 0.98, "median_distance_angstrom": 2.195}}, "O": {"Si": {"number": 1.5, "median_distance_angstrom": 1.639}, "Zr": {"number": 0.972, "median_distance_angstrom": 2.162}}, "Si": {"N": {"number": 3.112, "median_distance_angstrom": 1.732}, "O": {"number": 0.888, "median_distance_angstrom": 1.639}}, "Zr": {"N": {"number": 4.05, "median_distance_angstrom": 2.195}, "O": {"number": 1.717, "median_distance_angstrom": 2.162}}}, "spectrum": {"note": "Near and below the gap it includes the defect states that so fast a quench leaves.", "photon_energy_ev": [2.6, 3.1, 3.6, 4.1, 4.6, 5.1, 5.6, 6.1, 6.6], "epsilon_2": [0.0, 0.004, 0.022, 0.282, 0.932, 1.723, 2.364, 2.756, 3.182]}, "notes_on_the_results": {"remarks": ["HSE06's highest filled and lowest empty levels at Γ, which may be a defect's, lie 3.84, 3.50, 3.00, 3.46 eV apart in the cells. It puts the six levels on each side of the gap 0.93 eV further apart, on average, than r²SCAN does.", "Tauc's line is fitted to the cells' mean r²SCAN spectrum of independent electrons, raised by that much, where α is 30,000 to 200,000 cm⁻¹. α first reaches 10,000 cm⁻¹ at 3.90 eV and 100,000 cm⁻¹ at 4.70 eV.", "The cells' own indices are 2.136, 2.124, 2.069, 2.140, and those cells' mean density is 3.648 g/cm³."]}, "run_times": ["melt and quench on the learned potential PET-MAD-S 1.6 (with VASP's single points, to correct its pressure), 6 runs (97 to 102 atoms): 5,364 to 7,292 s each on 4 vCPUs (AMD EPYC).", "r²SCAN+rVV10 relaxation in VASP, 6 runs (97 to 102 atoms): 173 to 358 s each on 16 vCPUs (AMD EPYC, Intel Xeon).", "r²SCAN response to a field in VASP, 4 runs (97 to 102 atoms): 667 to 1,352 s each on 16 vCPUs (AMD EPYC, Intel Xeon).", "r²SCAN+rVV10 force constants in VASP, 4 runs (97 to 102 atoms): 230 to 711 s each on 16 vCPUs (AMD EPYC).", "r²SCAN+rVV10 elastic constants in VASP, 6 runs (97 to 102 atoms): 410 to 778 s each on 16 vCPUs (AMD EPYC, Intel Xeon).", "HSE06 levels in VASP, 4 runs (97 to 102 atoms): 79 to 149 s each on 16 vCPUs (AMD EPYC, Intel Xeon).", "r²SCAN optical spectrum in VASP, 4 runs (97 to 102 atoms): 312 to 425 s each on 16 vCPUs (AMD EPYC)."]}